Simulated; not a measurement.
{"formula": "C20H22CuO4", "space_group": "P-1", "property": "electric field gradients and quadrupole couplings", "method": {"name": "r²SCAN+rVV10", "program": "dft", "known_error": "In our tests on 74 crystals, none a known magnet or with a U, 83 quadrupole couplings lay typically 10% from the measured ones, but small ones can be far off, and in four salts with nearly degenerate d orbitals Fe's Mössbauer splittings were mostly 1.6 to 3 times too large."}, "notes": ["The gradients are for atoms at rest. Vzz is the tensor's principal value of largest size. A coupling is the size of eQVzz/h, for the isotope's tabulated quadrupole moment Q (Stone, IAEA, INDC(NDS)-0833, 2021). A site's number counts its element's sites in the structure's order.", "The gradients are those of the magnetic state, whose order, uneven filling of the orbitals or slight distortion can give a site a gradient or an asymmetry that the structure's symmetry forbids. Where it makes a site's atoms differ, the largest is given. An NQR line leaves out the hyperfine field of that order, which would split it.", "Our tests had no ²H. Where water or a CH₃, NH₃ or NH₄ group turns, a measured coupling is an average, and can be far smaller.", "The remaining notes are on the crystal's structure and ground state.", "r²SCAN binds monovalent Cu in oxides too weakly against divalent Cu and the metal, by about 0.1 eV for each Cu atom in our test against measurement. So it makes Cu₂O unstable against CuO and Cu, though the real one is stable.", "Without a U, the gap in r²SCAN+rVV10 of a compound with moments on an open d shell can be several times too narrow.", "r²SCAN+rVV10 can choose the wrong magnetic order, or give one to a crystal that really has none."], "caution": "Some of these results are doubtful; see the notes after them.", "values": {"sites": {"Cu": {"Vzz_1e21_V_per_m2": -6.11, "asymmetry": 0.87, "Vzz_axis": "at 90° to its shortest bond (to O)", "isotope": "63Cu", "quadrupole_coupling_size_MHz": 32.5, "highest_NQR_line_MHz": 18.2}, "H1": {"Vzz_1e21_V_per_m2": 2.88, "asymmetry": 0.09, "isotope": "2H", "quadrupole_coupling_size_MHz": 0.199, "highest_NQR_line_MHz": 0.154}, "H2": {"Vzz_1e21_V_per_m2": 2.81, "asymmetry": 0.02, "isotope": "2H", "quadrupole_coupling_size_MHz": 0.194, "highest_NQR_line_MHz": 0.146}, "H3": {"Vzz_1e21_V_per_m2": 2.79, "asymmetry": 0.02, "isotope": "2H", "quadrupole_coupling_size_MHz": 0.193, "highest_NQR_line_MHz": 0.146}, "H4": {"Vzz_1e21_V_per_m2": 2.79, "asymmetry": 0.02, "isotope": "2H", "quadrupole_coupling_size_MHz": 0.193, "highest_NQR_line_MHz": 0.146}, "H5": {"Vzz_1e21_V_per_m2": 2.65, "asymmetry": 0.04, "isotope": "2H", "quadrupole_coupling_size_MHz": 0.183, "highest_NQR_line_MHz": 0.139}, "H6": {"Vzz_1e21_V_per_m2": 2.79, "asymmetry": 0.02, "isotope": "2H", "quadrupole_coupling_size_MHz": 0.192, "highest_NQR_line_MHz": 0.145}, "H7": {"Vzz_1e21_V_per_m2": 2.8, "asymmetry": 0.07, "isotope": "2H", "quadrupole_coupling_size_MHz": 0.194, "highest_NQR_line_MHz": 0.149}, "H8": {"Vzz_1e21_V_per_m2": 2.78, "asymmetry": 0.03, "isotope": "2H", "quadrupole_coupling_size_MHz": 0.192, "highest_NQR_line_MHz": 0.145}, "H9": {"Vzz_1e21_V_per_m2": 2.81, "asymmetry": 0.03, "isotope": "2H", "quadrupole_coupling_size_MHz": 0.194, "highest_NQR_line_MHz": 0.147}, "H10": {"Vzz_1e21_V_per_m2": 2.85, "asymmetry": 0.08, "isotope": "2H", "quadrupole_coupling_size_MHz": 0.197, "highest_NQR_line_MHz": 0.151}, "H11": {"Vzz_1e21_V_per_m2": 2.86, "asymmetry": 0.08, "isotope": "2H", "quadrupole_coupling_size_MHz": 0.198, "highest_NQR_line_MHz": 0.152}, "C1": {"Vzz_1e21_V_per_m2": 0.63, "asymmetry": 0.7}, "C2": {"Vzz_1e21_V_per_m2": -0.97, "asymmetry": 0.63}, "C3": {"Vzz_1e21_V_per_m2": 2.53, "asymmetry": 0.05}, "C4": {"Vzz_1e21_V_per_m2": 0.8, "asymmetry": 0.29}, "C5": {"Vzz_1e21_V_per_m2": 3.91, "asymmetry": 0.07}, "C6": {"Vzz_1e21_V_per_m2": 3.65, "asymmetry": 0.07}, "C7": {"Vzz_1e21_V_per_m2": 3.13, "asymmetry": 0.9}, "C8": {"Vzz_1e21_V_per_m2": 3.08, "asymmetry": 0.91}, "C9": {"Vzz_1e21_V_per_m2": 2.2, "asymmetry": 0.22}, "C10": {"Vzz_1e21_V_per_m2": 2.36, "asymmetry": 0.2}, "O1": {"Vzz_1e21_V_per_m2": 10.8, "asymmetry": 0.82, "isotope": "17O", "quadrupole_coupling_size_MHz": 6.67, "highest_NQR_line_MHz": 1.82}, "O2": {"Vzz_1e21_V_per_m2": 10.8, "asymmetry": 0.74, "isotope": "17O", "quadrupole_coupling_size_MHz": 6.7, "highest_NQR_line_MHz": 1.85}}}, "structure": {"cell": {"a": 6.224, "b": 8.106, "c": 8.701, "alpha": 78.1, "beta": 75.72, "gamma": 78.5}, "sites": [["Cu", "1a", 0, 0, 0], ["H", "2i", 0.0534, 0.6481, 0.3085], ["H", "2i", 0.1195, 0.3804, 0.4435], ["H", "2i", 0.1826, 0.1632, 0.5266], ["H", "2i", 0.1941, 0.2239, 0.3173], ["H", "2i", 0.1396, 0.8937, 0.5779], ["H", "2i", 0.1635, 0.6321, 0.7779], ["H", "2i", 0.2331, 0.6133, 0.0489], ["H", "2i", 0.2743, 0.5069, 0.6222], ["H", "2i", 0.4287, 0.6556, 0.6488], ["H", "2i", 0.4334, 0.3057, 0.1052], ["H", "2i", 0.4771, 0.922, 0.4303], ["C", "2i", 0.1035, 0.2506, 0.436], ["C", "2i", 0.1398, 0.7721, 0.5417], ["C", "2i", 0.2092, 0.6993, 0.2645], ["C", "2i", 0.2595, 0.6329, 0.6544], ["C", "2i", 0.2751, 0.7778, 0.3699], ["C", "2i", 0.3174, 0.6791, 0.1081], ["C", "2i", 0.3368, 0.1805, 0.9518], ["C", "2i", 0.3707, 0.1104, 0.8039], ["C", "2i", 0.4598, 0.8625, 0.334], ["C", "2i", 0.483, 0.2725, 0.9854], ["O", "2i", 0.1588, 0.1481, 0.0586], ["O", "2i", 0.224, 0.0179, 0.8038]], "relaxed_in": "r²SCAN+rVV10", "starting_structure": "a measured one from the Crystallography Open Database"}, "ground_state": {"method": "r²SCAN+rVV10", "program": "dft", "energy_above_hull_meV_per_atom": 183, "magnetic_order": "ferromagnetic", "kind_of_order_is_decided_in_this_method": false}, "notes_on_the_results": {"notes": ["By Löwdin's projections, Cu's d orbitals hold 9.27 electrons, and dxy + dx²−y² − (dxz + dyz)/2 − dz² is −0.58, with z along the axis of Vzz. These counts move charge from anions to cations, so they compare only between sites with like neighbours, and to about 0.03 electron. A positive imbalance makes Vzz more positive, but uneven p orbitals, which aren't counted, often outweigh it.", "Where the asymmetry is near 1, Vzz's sign and axis say little.", "The remaining notes are on the crystal's structure and ground state.", "Its volume ends 7% smaller than in the measured structure from which it began. The calculation leaves out thermal and zero-point expansion.", "The magnetic order is undecided, since the lowest states are too close to rank with confidence.", "The gap depends on the order: in r²SCAN+rVV10 and on the same k-points, another state, with opposed spins and no net moment, has a gap that is 0.05 eV wider."]}, "run_times": {"this_property": ["r²SCAN+rVV10 single point with electric field gradients (47 atoms, 96 k-points, spin-polarised): 53 s on 16 vCPUs (Intel Xeon).", "r²SCAN+rVV10 single point (47 atoms, 96 k-points, spin-polarised): 1.9 min on 16 vCPUs (Intel Xeon).", "Together these used 44 vCPU-minutes."]}}